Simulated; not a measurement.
{"formula": "MgZn2O3", "space_group": "Imm2", "property": "point defect", "of": {"defect": "F on O's site", "site": ["O", "2b", 0, 0.5, 0.7443]}, "method": {"name": "HSE06 supercell at one k-point, with the atoms held where r²SCAN left them after a search in PBEsol, and corrected for its size", "program": "VASP 6.6.1, with our DFT code for the band gap and the permittivities, and pydefect 0.10.1 for the correction"}, "notes": ["Charges from +1 to −1 were calculated, in a supercell of 54 atoms whose images lie 9.6 Å apart. There, at one mean-value k-point, away from Γ, VASP relaxed twelve defect structures with PBEsol, and then, with r²SCAN, the best at each charge that the defect held. A relaxation stops, often at its first step in the second functional, once it is predicted to gain under 4 meV more in the first or 8 meV in the second, and that gain is counted. One that runs out of steps may have up to 50 meV left. The size correction (after Kumagai and Oba) uses a static permittivity of 7.5 to 7.8 by axis. Of two sites it is on the one that is lowest at a charge of +1, by 0.05 eV in PBEsol. Its other charges were started only there, and on another site its levels may differ.", "Only the nearest neighbours are listed, so longer bonds may be left out.", "The remaining notes are on the crystal's structure and ground state.", "The gap of an oxide of Zn, Cd, In or tetravalent Sn in r²SCAN is often half the real one."], "caution": "Some of these results are doubtful; see the notes after them.", "structure": {"cell": {"a": 3.231, "b": 9.662, "c": 4.536}, "sites": [["Mg", "2a", 0, 0, 0], ["Zn", "4d", 0, 0.3333, 0.9961], ["O", "2b", 0, 0.5, 0.7443], ["O", "4d", 0, 0.1656, 0.7481]], "relaxed_in": "r²SCAN", "starting_structure": "a calculated one from the Alexandria database"}, "values": {"host_band_gap_eV": 3.21, "stable_charges": [1, 0], "transition_levels": [{"charges": "+1/0", "above_valence_band_eV": 3.14, "below_conduction_band_eV": 0.06, "kind": "shallow donor"}]}, "ground_state": {"method": "r²SCAN", "program": "our DFT code", "energy_above_hull_meV_per_atom": 47, "magnetic_order": "none"}, "notes_on_the_results": {"notes": ["VASP then ran HSE06 on two of the defect's structures and on the perfect cell, with the atoms held. Those are the states that were stable in r²SCAN or might become so, and the hybrid hasn't tested any other charge. The valence-band top is the perfect cell's highest level, moved by r²SCAN's step from its k-point to the true top, and the gap of 3.2 eV is HSE06's by our DFT code.", "As the Fermi level rises through the gap, the defect's charge goes from +1 to 0. (+1/0) is shallow: no deeper state of its electron was found, and a hydrogen-like model with a calculated band mass of 0.27 free-electron masses binds it by roughly 0.064 eV. No negative state was found to be stable in the gap.", "Counting from the valence-band top, the study from r²SCAN's energies, in the same gap, has (+1/0) shallow, about 0.064 eV from the conduction-band bottom by a hydrogen-like model.", "At a charge of +1, it has 2 Mg at 1.99 Å and 2 Zn at 2.30 Å, where O had 2 Mg at 1.96 Å and 2 Zn at 1.97 Å.", "In HSE06 some of the charge is in a band at a charge of 0, so that state is left out.", "At a charge of −1 the extra electrons spread widely from each of the search's usual starting structures that settled in PBEsol, whose conduction band lies too low. So four distorted starting structures were relaxed again at a k-point where that band lies 1.01 eV higher. The lowest structure that kept those electrons localised was relaxed in r²SCAN at the usual k-point, and kept them there too.", "These further numbers aren't settled. A state at a charge of 0 isn't counted, since some of the charge is in a band. If it is counted, then by HSE06's own states, at +1 and 0, (+1/0) lies 0.40 eV inside the conduction band. The energy of so spread an electron depends on the cell. At its one k-point, the perfect crystal's lowest empty level lies 0.97 eV above the conduction-band bottom, and the electron gains up to 0.21 eV by exchange with itself.", "A shallow level's depth isn't the hybrid's own, since the model takes its mass and permittivity from the study in r²SCAN. HSE06 often makes so wide a gap too narrow, by a few tenths of an eV or, in the widest, by over 2 eV, so levels may lie further from one edge or both than is given, and one just inside the true gap may be missed."], "on_the_method": {"known_error": "Twenty donors' levels were 0.13 eV from measured ones on average, but the eight deeper than 0.1 eV were 0.3 off and the worst 1.2."}}, "run_times": {"this_property": ["Our DFT code, r²SCAN single point (6 atoms, 128 k-points): 6 s on 4 vCPUs (AMD EPYC).", "Our DFT code, HSE06 single point with band energies (6 atoms, 135 k-points, bands at 1 k-point): 20 s on 16 vCPUs (AMD EPYC).", "Our DFT code, r²SCAN single point with band energies (6 atoms, 243 k-points, bands at 4 k-points): 9 s on 4 vCPUs (AMD EPYC).", "Our DFT code, r²SCAN DFPT Γ-point phonons, permittivity and Born charges with their ground state (6 atoms, 192 k-points, further k-points of its own for the field's response): 48 s on 4 vCPUs (Intel Xeon 6975P-C).", "pydefect, finite-size charge corrections, 13 runs: 2 to 3 s each on 4 vCPUs, summing to 33 s.", "Its runs, timed or not, include those on the perfect crystal, and the semilocal search for the defect's structures."]}}